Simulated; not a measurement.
{"series": "Wet etching by water, with 3 further water molecules: M(OH)₂–OM(OH)₂", "what_changes": "the element M", "about": "These values are gathered from the members' own records, and the series may have further members that aren't given here. A pair of members is compared in the methods that have both. The methods disagree on it if two put it in opposite orders, each by more than any stated margin, and it's otherwise too close to tell if one is within that margin. Signs are counted likewise. A percentage is null where the mean size is within the margin. Agreement between methods doesn't show that they're right.", "quantities": [{"quantity": "the free-energy barrier at 25 °C, in kJ/mol, as the largest rise from the separate reactants, their complex or an intermediate", "methods_and_checks": ["Each cluster is a free molecule, whose name gives the bond that breaks after a dash, or as atoms 1 and 2 of its SMILES, and one step's rate isn't a film's etch rate. The functionals' values are def2-TZVPD single points by PySCF 2.15.1, in SMD water unless another continuum is named, on B3LYP-D4's structures, which a learned potential proposed, and with B3LYP-D4's vibrations. Any CCSD(T) is Psi4 1.11's DLPNO, with MP2's correction to the basis limit and ωB97M-V's solvation. The separate reactants are the cluster alone, and the etchant with its waters, each at 1 mol/L but for water, which is pure. Every method's barrier is along the path whose top is the lowest found by ωB97M-V, though it may start from a minimum beside that path, and every method's highest free energy is on that same path, which needn't be the lowest by the other methods. These calculations missed their check against measurements. ωB97M-V's barriers are 13 kJ/mol (17%) off on average for molecules in water, and order 49 of 53 clearly different pairs rightly, but its differences are about as far off as the measured ones are large. Against films' etch rates it's 27 kJ/mol (30%) off for Si, Ge and their compounds, and 44 (54%) too low for metals' oxides. It orders only 24 of 35 clear pairs of films rightly, and wrongly makes nitride faster than silica in dilute HF, and Ge slower than Si in H₂O₂."], "members": [{"member": "As(OH)₂–OAs(OH)₂", "note": "Associative.", "ωB97M-V": 83.0, "PBE0-D3(BJ)": 78.4, "r²SCAN-D4": 70.7, "LC-ωPBE-D3(BJ)": 86.6, "ωB97M-V in C-PCM": 89.0}, {"member": "Sb(OH)₂–OSb(OH)₂", "note": "Associative.", "ωB97M-V": 78.4, "PBE0-D3(BJ)": 62.6, "r²SCAN-D4": 51.2, "LC-ωPBE-D3(BJ)": 72.8, "ωB97M-V in C-PCM": 73.0}], "agreement": {"margin": 4.0, "all methods": {"on_each_member's_sign": {"agree": 2, "disagree": 0}, "on_each_pair's_order": {"agree": 1, "disagree": 0}}, "PBE0-D3(BJ) against ωB97M-V": {"on_each_member's_sign": {"agree": 2, "disagree": 0}, "on_each_pair's_order": {"agree": 1, "disagree": 0}, "mean_difference": -10.2, "mean_absolute_difference_as_percent_of_the_mean_size": 12.6, "mean_absolute_difference_in_changes_between_members_as_percent_of_their_mean_size": 243.5}, "r²SCAN-D4 against ωB97M-V": {"on_each_member's_sign": {"agree": 2, "disagree": 0}, "on_each_pair's_order": {"agree": 1, "disagree": 0}, "mean_difference": -19.8, "mean_absolute_difference_as_percent_of_the_mean_size": 24.5, "mean_absolute_difference_in_changes_between_members_as_percent_of_their_mean_size": 323.9}, "LC-ωPBE-D3(BJ) against ωB97M-V": {"on_each_member's_sign": {"agree": 2, "disagree": 0}, "on_each_pair's_order": {"agree": 1, "disagree": 0}, "mean_difference": -1.0, "mean_absolute_difference_as_percent_of_the_mean_size": 5.7, "mean_absolute_difference_in_changes_between_members_as_percent_of_their_mean_size": 200.0}, "ωB97M-V in C-PCM against ωB97M-V": {"on_each_member's_sign": {"agree": 2, "disagree": 0}, "on_each_pair's_order": {"agree": 1, "disagree": 0}, "mean_difference": 0.3, "mean_absolute_difference_as_percent_of_the_mean_size": 7.1, "mean_absolute_difference_in_changes_between_members_as_percent_of_their_mean_size": 247.8}}}, {"quantity": "the path's highest free energy above the separate reactants at 25 °C, in kJ/mol", "methods_and_checks": ["Each cluster is a free molecule, whose name gives the bond that breaks after a dash, or as atoms 1 and 2 of its SMILES, and one step's rate isn't a film's etch rate. The functionals' values are def2-TZVPD single points by PySCF 2.15.1, in SMD water unless another continuum is named, on B3LYP-D4's structures, which a learned potential proposed, and with B3LYP-D4's vibrations. Any CCSD(T) is Psi4 1.11's DLPNO, with MP2's correction to the basis limit and ωB97M-V's solvation. The separate reactants are the cluster alone, and the etchant with its waters, each at 1 mol/L but for water, which is pure. Every method's barrier is along the path whose top is the lowest found by ωB97M-V, though it may start from a minimum beside that path, and every method's highest free energy is on that same path, which needn't be the lowest by the other methods. These calculations missed their check against measurements. ωB97M-V's barriers are 13 kJ/mol (17%) off on average for molecules in water, and order 49 of 53 clearly different pairs rightly, but its differences are about as far off as the measured ones are large. Against films' etch rates it's 27 kJ/mol (30%) off for Si, Ge and their compounds, and 44 (54%) too low for metals' oxides. It orders only 24 of 35 clear pairs of films rightly, and wrongly makes nitride faster than silica in dilute HF, and Ge slower than Si in H₂O₂."], "members": [{"member": "As(OH)₂–OAs(OH)₂", "ωB97M-V": 83.0, "PBE0-D3(BJ)": 78.4, "r²SCAN-D4": 70.7, "LC-ωPBE-D3(BJ)": 86.6, "ωB97M-V in C-PCM": 89.0}, {"member": "Sb(OH)₂–OSb(OH)₂", "ωB97M-V": 78.4, "PBE0-D3(BJ)": 62.6, "r²SCAN-D4": 51.2, "LC-ωPBE-D3(BJ)": 72.8, "ωB97M-V in C-PCM": 73.0}], "agreement": {"margin": 4.0, "all methods": {"on_each_member's_sign": {"agree": 2, "disagree": 0}, "on_each_pair's_order": {"agree": 1, "disagree": 0}}, "PBE0-D3(BJ) against ωB97M-V": {"on_each_member's_sign": {"agree": 2, "disagree": 0}, "on_each_pair's_order": {"agree": 1, "disagree": 0}, "mean_difference": -10.2, "mean_absolute_difference_as_percent_of_the_mean_size": 12.6, "mean_absolute_difference_in_changes_between_members_as_percent_of_their_mean_size": 243.5}, "r²SCAN-D4 against ωB97M-V": {"on_each_member's_sign": {"agree": 2, "disagree": 0}, "on_each_pair's_order": {"agree": 1, "disagree": 0}, "mean_difference": -19.8, "mean_absolute_difference_as_percent_of_the_mean_size": 24.5, "mean_absolute_difference_in_changes_between_members_as_percent_of_their_mean_size": 323.9}, "LC-ωPBE-D3(BJ) against ωB97M-V": {"on_each_member's_sign": {"agree": 2, "disagree": 0}, "on_each_pair's_order": {"agree": 1, "disagree": 0}, "mean_difference": -1.0, "mean_absolute_difference_as_percent_of_the_mean_size": 5.7, "mean_absolute_difference_in_changes_between_members_as_percent_of_their_mean_size": 200.0}, "ωB97M-V in C-PCM against ωB97M-V": {"on_each_member's_sign": {"agree": 2, "disagree": 0}, "on_each_pair's_order": {"agree": 1, "disagree": 0}, "mean_difference": 0.3, "mean_absolute_difference_as_percent_of_the_mean_size": 7.1, "mean_absolute_difference_in_changes_between_members_as_percent_of_their_mean_size": 247.8}}}, {"quantity": "the free energy of the whole reaction with the neutral reagent, between separate molecules with no explicit water at 25 °C, in kJ/mol", "methods_and_checks": ["Each cluster is a free molecule, whose name gives the bond that breaks after a dash, or as atoms 1 and 2 of its SMILES, and one step's rate isn't a film's etch rate. The functionals' values are def2-TZVPD single points by PySCF 2.15.1, in SMD water unless another continuum is named, on B3LYP-D4's structures, which a learned potential proposed, and with B3LYP-D4's vibrations. Any CCSD(T) is Psi4 1.11's DLPNO, with MP2's correction to the basis limit and ωB97M-V's solvation. The separate reactants are the cluster alone, and the etchant with its waters, each at 1 mol/L but for water, which is pure.", "Against eight measured equilibria, ωB97M-V's net reactions are 28 kJ/mol (109%) too favourable for the four in which HF replaces a borate's OH, and 6 (47%) off on average for the rest."], "members": [{"member": "As(OH)₂–OAs(OH)₂", "ωB97M-V": -12.7, "PBE0-D3(BJ)": -11.5, "r²SCAN-D4": -16.2, "LC-ωPBE-D3(BJ)": -11.2, "CCSD(T)": -10.4, "ωB97M-V in C-PCM": -9.1}, {"member": "Sb(OH)₂–OSb(OH)₂", "ωB97M-V": -3.6, "PBE0-D3(BJ)": -2.1, "r²SCAN-D4": -6.8, "LC-ωPBE-D3(BJ)": -0.3, "CCSD(T)": -3.6, "ωB97M-V in C-PCM": 4.5}], "agreement": {"margin": 4.0, "all methods": {"on_each_member's_sign": {"agree": 1, "disagree": 1}, "on_each_pair's_order": {"agree": 1, "disagree": 0}}, "PBE0-D3(BJ) against ωB97M-V": {"on_each_member's_sign": {"agree": 1, "disagree": 0, "too_close_to_tell": 1}, "on_each_pair's_order": {"agree": 1, "disagree": 0}, "mean_difference": 1.35, "mean_absolute_difference_as_percent_of_the_mean_size": 16.6, "mean_absolute_difference_in_changes_between_members_as_percent_of_their_mean_size": 3.3}, "r²SCAN-D4 against ωB97M-V": {"on_each_member's_sign": {"agree": 1, "disagree": 0, "too_close_to_tell": 1}, "on_each_pair's_order": {"agree": 1, "disagree": 0}, "mean_difference": -3.35, "mean_absolute_difference_as_percent_of_the_mean_size": 41.1, "mean_absolute_difference_in_changes_between_members_as_percent_of_their_mean_size": 3.3}, "LC-ωPBE-D3(BJ) against ωB97M-V": {"on_each_member's_sign": {"agree": 1, "disagree": 0, "too_close_to_tell": 1}, "on_each_pair's_order": {"agree": 1, "disagree": 0}, "mean_difference": 2.4, "mean_absolute_difference_as_percent_of_the_mean_size": 29.4, "mean_absolute_difference_in_changes_between_members_as_percent_of_their_mean_size": 19.8}, "CCSD(T) against ωB97M-V": {"on_each_member's_sign": {"agree": 1, "disagree": 0, "too_close_to_tell": 1}, "on_each_pair's_order": {"agree": 1, "disagree": 0}, "mean_difference": 1.15, "mean_absolute_difference_as_percent_of_the_mean_size": 14.1, "mean_absolute_difference_in_changes_between_members_as_percent_of_their_mean_size": 25.3}, "ωB97M-V in C-PCM against ωB97M-V": {"on_each_member's_sign": {"agree": 1, "disagree": 0, "too_close_to_tell": 1}, "on_each_pair's_order": {"agree": 1, "disagree": 0}, "mean_difference": 5.85, "mean_absolute_difference_as_percent_of_the_mean_size": 71.8, "mean_absolute_difference_in_changes_between_members_as_percent_of_their_mean_size": 49.5}}}]}